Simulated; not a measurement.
{"formula": "HfS2", "space_group": "R-3m", "property": "point defect", "of": {"defect": "Gd on Hf's site"}, "method": {"name": "HSE06 supercell at one k-point, with the atoms held where r²SCAN+rVV10 left them after a search in PBEsol, and corrected for its size, with the 4f electrons of Gd held in the core, as many as Gd³⁺ has", "program": "VASP 6.6.1, with our DFT code for the band gap and the permittivities, and pydefect 0.10.1 for the correction", "known_error": "This sort of defect wasn't checked systematically, but donors' levels deeper than 0.1 eV were 0.3 eV from measured ones on average, and anion vacancies' 0.5 eV; any level at which the 4f shell of Gd gains or loses an electron is missing, and so is any charge that needs one."}, "notes": ["Charges from +1 to −1 were calculated, in a supercell of 48 atoms whose images lie 10.3 Å apart. There, at one mean-value k-point, away from Γ, VASP relaxed seven defect structures with PBEsol, and then, with r²SCAN+rVV10, the best at each charge that the defect held. A relaxation stops, often at its first step in the second functional, once it is predicted to gain under 4 meV more in the first or 8 meV in the second, and that gain is counted. One that runs out of steps may have up to 50 meV left. The size correction (after Kumagai and Oba) uses a static permittivity of 5 to 36 by axis.", "The 4f electrons of Gd are held in the core, so any band edge, level or trapping that they would bring is left out.", "Only the nearest neighbours are listed, so longer bonds may be left out.", "A shallow level's depth isn't the hybrid's own, since the model takes its mass and permittivity from the study in r²SCAN.", "The remaining notes are on the crystal's structure and ground state.", "The gap in r²SCAN+rVV10 is typically 20 to 30% too narrow, by our tests."], "caution": "Some of these results are doubtful; see the notes after them.", "values": {"host_band_gap_eV": 1.78, "stable_charges": [0, -1], "transition_levels": [{"charges": "0/-1", "above_valence_band_eV": 0.03, "below_conduction_band_eV": 1.75, "kind": "shallow acceptor"}]}, "structure": {"cell": {"a": 3.633, "c": 18.021}, "sites": [["Hf", "3a", 0, 0, 0], ["S", "6c", 0, 0, 0.2536]], "relaxed_in": "r²SCAN+rVV10", "starting_structure": "a calculated one from the Alexandria database"}, "ground_state": {"method": "r²SCAN+rVV10", "program": "our DFT code", "energy_above_hull_meV_per_atom": 7, "magnetic_order": "none"}, "notes_on_the_results": {"notes": ["VASP then ran HSE06 on two of the defect's structures and on the perfect cell, with the atoms held. Those are the states that were stable in r²SCAN or might become so, and the hybrid hasn't tested any other charge. The valence-band top is the perfect cell's highest level, moved by r²SCAN's step from its k-point to the true top, and the gap of 1.8 eV is HSE06's by our DFT code. These values leave out spin–orbit coupling, which hardly changes the ground state's gap.", "As the Fermi level rises through the gap, the defect's charge goes from 0 to −1. (0/−1) is shallow: no deeper state of its hole was found, and a hydrogen-like model with a calculated band mass of 0.79 free-electron masses binds it by roughly 0.031 eV. No positive state was found to be stable in the gap.", "Counting from the valence-band top, the study from r²SCAN+rVV10's energies, in the same gap, has (0/−1) shallow, about 0.031 eV from the valence-band top by a hydrogen-like model.", "At a charge of −1, it has 6 S at 2.70 Å, where Hf had 6 S at 2.54 Å.", "In HSE06 some of the charge is in a band at a charge of 0, so that state is left out.", "These further numbers aren't settled. A state at a charge of 0 isn't counted, since some of the charge is in a band. If it is counted, then by HSE06's own states, at 0 and −1, (0/−1) lies 0.16 eV above the valence-band top. The energy of so spread a hole depends on the cell. At its one k-point, the perfect crystal's highest filled level lies 0.07 eV below the valence-band top, and the hole gains up to 0.12 eV by exchange with itself.", "The remaining notes are on the crystal's structure and ground state.", "The crystal lies 7 meV per atom above another structure of this formula, in space group P-3m1."]}, "run_times": {"this_property": ["Our DFT code, r²SCAN single point, 2 runs (3 atoms): 3 s (196 k-points) and 4 s (500 k-points) on 4 vCPUs (AMD EPYC).", "Our DFT code, r²SCAN single point with band energies, 3 runs (3 atoms): from 5 s (196 k-points, bands at 16 k-points) to 6 s (196 k-points, bands at 99 k-points) on 4 vCPUs (AMD EPYC), summing to 16 s.", "Our DFT code, HSE06 single point with band energies (3 atoms, 256 k-points, bands at 3 k-points): 31 s on 16 vCPUs (AMD EPYC).", "Our DFT code, r²SCAN DFPT Γ-point phonons, permittivity and Born charges with their ground state (3 atoms, 242 k-points, further k-points of its own for the field's response): 21 s on 4 vCPUs (AMD EPYC).", "pydefect, finite-size charge corrections, 9 runs: 2 to 4 s each on 4 vCPUs, summing to 22 s.", "Its runs, timed or not, include those on the perfect crystal, and the semilocal search for the defect's structures."]}}